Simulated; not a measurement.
{"conductor": "Rh (fcc)", "space_group": "Fm-3m (225)", "shape": "a free-standing (111) film", "atoms_in_the_bare_cut's_repeat": "Rh8", "cover_on_the_upper_face": "H", "nominal_thickness_nm_at_r²SCAN's_lattice": 1.76, "series": ["The (111) films of Rh (fcc), with H on the upper face", "Covers on the 1.76 nm (111) film of Rh (fcc)"], "about": "The ballistic conductance counts the channels that are open along the current, with the atoms at rest. It's the most that this perfect periodic structure could pass, with ideal contacts, and isn't a resistivity: a real line conducts far less once it's longer than a mean free path, and roughness can scatter its surface's states most.", "method": "Plane-wave PAW DFT in VASP, in r²SCAN, PBEsol and RPBE, at 450 eV, with the datasets H and Rh_pv, about 13 Å of vacuum and no dipole correction. The structure is r²SCAN's, and in PBEsol and RPBE it's scaled evenly to that method's own bulk volume, without being relaxed again. The self-consistent run, which gives the work function, has a Gaussian smearing of 0.06 eV, and k-points that span 60 Å or more. In its fixed potential we took the bands and their slopes at 170 k-points in r²SCAN. Our own script then continued each level linearly across its cell of that mesh, found the chemical potential at 300 K, and averaged the number of open channels over the electrons' energies. The bulk's values are calculated likewise, along the same direction. The nominal thickness is that of a layer that holds the conductor's atoms at the bulk's mean volume for an atom. The adsorption energy is over the bare film and half of a molecule of H2, at 0 K and with no zero-point energy, so a negative one binds. 1 fΩ m² is 10⁻¹⁵ Ω m², and one quantum is 77.5 µS.", "structure_found_by": "It's a flat cut through the crystal. It keeps r²SCAN's bulk lattice along its plane, in the shortest repeat. PBEsol relaxed all its atoms, both as cut and from a shaken start with no symmetry. The shaken one ended no lower, to within 5 meV, so r²SCAN then relaxed the other. Longer repeats and other packings weren't searched, so it needn't be the lowest form, and a real film might reconstruct or break up. One H atom in each 2 of those repeats was then set on the upper face at 6 places in turn, and the whole film was shaken and relaxed in PBEsol. Those ended up to 0.40 eV apart, and r²SCAN relaxed the lowest, in any symmetry that it nearly had and that cost it no energy. Other coverages, other orders and starts beneath the face weren't tried. The cover has one atom in every 2 repeats of the bare film, or 8.0 per nm². It's perfectly ordered, so it changes the bands but scatters nothing. Its atoms lie 2.7 Å apart, in rows that are 4.7 Å apart and run at 60° to [10-1] and 30° to [1-21]. r²SCAN's relaxation has 0.1 eV of smearing, and k-points that span 40 Å or more. With those it also tried a start with parallel moments and one with mixed signs. The cell is 0.004 eV lower with moments, so it was relaxed again with them, and the other methods start from those. Each method's final run also started from larger moments, whose state is taken, with no further relaxation, if it's over 3 meV lower. Another magnetic order may be lower still. The bare film, with which it's compared, is magnetic.", "tests": "Our sums gave free electrons' exact conductance within 1% in one, two and three dimensions, but they can miscount at a node or a small gap, usually upwards, unless the mesh there is very fine. Several metals' bulk conductances are within about 1% of those that a second code, our DFT code, gave by another method, and CoSi's and CuAl2's within 3%. A finer mesh moved most tested bulks' by at most about 1%. In seven films, of Cu, Ru, Mo, NiAl, MoP, CoSi and NbAs, a cutoff of 600 eV, 5 Å more vacuum, denser k-points or a finer mesh for the bands moved r²SCAN's conductance by at most 1.1%, its excess energy by 0.4% and its work function by 0.03 eV (0.7%). ", "lab_check": "The conductance hasn't been checked against measurements. The work functions missed our check, on 24 clean faces of ten elements, in films of 1.5 nm or more, against Derry, Kern and Worth's recommended values (as arXiv:1902.07811 quotes them). On average r²SCAN's were 0.28 eV (5.9%) off, PBEsol's 0.20 eV (4.2%) and RPBE's 0.41 eV (8.7%), mostly too low, where our mark was 5%. Their changes between faces were 38 to 43% off, against a mark of 35%, though about 89% had the right sign.", "doubts": ["Some of these results are doubtful; see the notes after them."], "results": {"r²SCAN": {"ballistic_conductance_along": {"[10-1]": {"in_quanta_of_2e2_over_h_per_nm_of_width": 37.8, "per_area_of_the_cross_section_per_fOhm_m2": 1.67, "the_bulk's_per_fOhm_m2": 2.31, "over_the_bulk's": 0.72, "over_the_bare_film's": 0.921, "quanta_with_the_chemical_potential_shifted_by_eV": {"-0.2": 38.6, "-0.1": 37.5, "+0.1": 37.5, "+0.2": 36.2}, "percent_in_the_up_spin": 50, "conductivity_over_the_bulk's_if_all_states_had_one_lifetime": 0.521}, "[1-21]": {"in_quanta_of_2e2_over_h_per_nm_of_width": 38.5, "per_area_of_the_cross_section_per_fOhm_m2": 1.7, "the_bulk's_per_fOhm_m2": 2.31, "over_the_bulk's": 0.736, "over_the_bare_film's": 0.959, "quanta_with_the_chemical_potential_shifted_by_eV": {"-0.2": 39.2, "-0.1": 38.3, "+0.1": 38.1, "+0.2": 36.8}, "percent_in_the_up_spin": 50, "conductivity_over_the_bulk's_if_all_states_had_one_lifetime": 0.558}}, "density_of_states_at_the_chemical_potential_per_eV_and_atom_of_the_conductor": 1.38, "the_bulk's_density_of_states": 1.23, "mean_of_the_two_faces'_work_functions_eV": 5.18, "adsorption_energy_eV_per_atom": -0.57, "moments_in_the_atoms'_spheres_muB": {"least": -0.23, "most": 0.35, "sum": 0.33}}, "PBEsol": {"lengths_scaled_by": 0.9935, "ballistic_conductance_along": {"[10-1]": {"in_quanta_of_2e2_over_h_per_nm_of_width": 38.1, "per_area_of_the_cross_section_per_fOhm_m2": 1.69, "the_bulk's_per_fOhm_m2": 2.33, "over_the_bulk's": 0.726, "over_the_bare_film's": 0.934, "quanta_with_the_chemical_potential_shifted_by_eV": {"-0.2": 39.6, "-0.1": 38.2, "+0.1": 39.0, "+0.2": 38.0}, "conductivity_over_the_bulk's_if_all_states_had_one_lifetime": 0.531}, "[1-21]": {"in_quanta_of_2e2_over_h_per_nm_of_width": 38.5, "per_area_of_the_cross_section_per_fOhm_m2": 1.71, "the_bulk's_per_fOhm_m2": 2.32, "over_the_bulk's": 0.736, "over_the_bare_film's": 0.971, "quanta_with_the_chemical_potential_shifted_by_eV": {"-0.2": 39.9, "-0.1": 38.4, "+0.1": 39.2, "+0.2": 38.3}, "conductivity_over_the_bulk's_if_all_states_had_one_lifetime": 0.566}}, "density_of_states_at_the_chemical_potential_per_eV_and_atom_of_the_conductor": 1.38, "the_bulk's_density_of_states": 1.24, "mean_of_the_two_faces'_work_functions_eV": 5.3, "adsorption_energy_eV_per_atom": -0.72, "moments_in_the_atoms'_spheres_muB": "none"}, "RPBE": {"lengths_scaled_by": 1.0128, "ballistic_conductance_along": {"[10-1]": {"in_quanta_of_2e2_over_h_per_nm_of_width": 37.5, "per_area_of_the_cross_section_per_fOhm_m2": 1.63, "the_bulk's_per_fOhm_m2": 2.26, "over_the_bulk's": 0.722, "over_the_bare_film's": 0.939, "quanta_with_the_chemical_potential_shifted_by_eV": {"-0.2": 39.2, "-0.1": 37.5, "+0.1": 38.1, "+0.2": 36.7}, "conductivity_over_the_bulk's_if_all_states_had_one_lifetime": 0.522}, "[1-21]": {"in_quanta_of_2e2_over_h_per_nm_of_width": 37.8, "per_area_of_the_cross_section_per_fOhm_m2": 1.64, "the_bulk's_per_fOhm_m2": 2.26, "over_the_bulk's": 0.729, "over_the_bare_film's": 0.974, "quanta_with_the_chemical_potential_shifted_by_eV": {"-0.2": 39.8, "-0.1": 37.7, "+0.1": 38.4, "+0.2": 37.1}, "conductivity_over_the_bulk's_if_all_states_had_one_lifetime": 0.555}}, "density_of_states_at_the_chemical_potential_per_eV_and_atom_of_the_conductor": 1.56, "the_bulk's_density_of_states": 1.38, "mean_of_the_two_faces'_work_functions_eV": 5.02, "adsorption_energy_eV_per_atom": -0.37, "moments_in_the_atoms'_spheres_muB": "none"}}, "agreement_on_the_conductance_per_area": {"[10-1]": {"range_across_methods_as_percent_of_their_mean": 4, "it_is": "below the bulk's in every method"}, "[1-21]": {"range_across_methods_as_percent_of_their_mean": 4, "it_is": "below the bulk's in every method"}}, "inside_the_film": {"about": "In r²SCAN. The shares of the conductance along [10-1] weigh each state by its projections on the atoms' spheres, which favour d orbitals.", "layers": 8, "spacings_of_the_top_layers_in_the_bulk_and_here_A": [[2.197, 2.185], [2.197, 2.183], [2.197, 2.2]], "the_cover": {"atoms_per_nm2": 8.0, "height_over_the_conductor's_highest_atom_A": 0.95, "bonds_within_1.25_times_its_shortest_A": {"Rh": [1.82, 1.82, 1.86]}, "percent_of_the_conductance": 0.1}, "percent_of_the_conductance_by_layer_from_the_top": [["Rh2", 13.1], ["Rh2", 13.6], ["Rh2", 11.5], ["Rh2", 11.9], ["Rh2", 12.1], ["Rh2", 11.3], ["Rh2", 12.9], ["Rh2", 13.6]]}, "structure_in_r²SCAN": {"repeat_A": [[4.0353, 2.3298, 0.0], [-1.3451, 2.3298, 0.0]], "currents'_directions": {"[10-1]": [1.0, 0.0, 0.0], "[1-21]": [0.0, -1.0, 0.0]}, "atoms_A": [["Rh", 1.314, 0.773, 7.561], ["Rh", -0.031, -0.004, 9.716], ["Rh", 2.658, 1.549, 11.894], ["Rh", 1.311, 0.772, 14.105], ["Rh", -0.037, -0.007, 16.304], ["Rh", 2.655, 1.548, 18.505], ["Rh", 1.309, 0.77, 20.682], ["Rh", -0.02, 0.003, 22.861], ["Rh", 2.659, 3.103, 7.561], ["Rh", 1.313, 2.326, 9.716], ["Rh", 4.002, 3.879, 11.897], ["Rh", 2.657, 3.102, 14.103], ["Rh", 1.309, 2.324, 16.302], ["Rh", 3.997, 3.875, 18.502], ["Rh", 2.655, 3.1, 20.691], ["Rh", 1.282, 2.308, 22.883], ["H", 2.637, 1.537, 23.829]], "their_moments_muB": [0.29, 0.12, -0.07, -0.04, 0.05, 0.06, -0.11, -0.24, 0.3, 0.12, -0.07, -0.04, 0.05, 0.04, -0.13, -0.18, 0.0]}, "notes_on_the_results": {"doubts": ["It has moments in r²SCAN, unlike the bulk in these runs. r²SCAN tends to overestimate a metal's moments, so they may be too large or spurious.", "The methods differ by over half on the largest moment, which is part of their spread.", "Of the bare film. The density hadn't fully settled in the relaxation's last step, so the structure and the moments that are listed with it are less sure.", "Of the bare film. The largest moment in r²SCAN was 0.44 μB in the relaxation, and 0.25 μB in a final run from those moments, with a narrower smearing and denser k-points, so the moments are unsure."]}, "run_times": ["r²SCAN relaxation of a bulk crystal, in VASP, 2 runs (1 atoms): 15 to 30 s each on 16 vCPUs (AMD EPYC).", "r²SCAN bands of a bulk crystal, in VASP (1 atoms): 231 s on 16 vCPUs (Intel Xeon).", "PBEsol relaxation of a bulk crystal, in VASP, 2 runs (1 atoms): 5 to 12 s each on 16 vCPUs (AMD EPYC).", "PBEsol bands of a bulk crystal, in VASP (1 atoms): 99 s on 16 vCPUs (AMD EPYC).", "RPBE relaxation of a bulk crystal, in VASP, 2 runs (1 atoms): 14 to 16 s each on 16 vCPUs (AMD EPYC).", "RPBE bands of a bulk crystal, in VASP (1 atoms): 103 s on 16 vCPUs (AMD EPYC).", "PBEsol relaxation of a film, in VASP, 9 runs (8 to 17 atoms): 129 to 4,406 s each on 16 vCPUs (AMD EPYC, Intel Xeon).", "r²SCAN relaxation of a film, in VASP, 4 runs (8 to 17 atoms): 363 to 3,087 s each on 16 vCPUs (AMD EPYC, Intel Xeon).", "r²SCAN single point of a film, in VASP, 8 runs (8 to 17 atoms): 404 to 4,084 s each on 16 vCPUs (AMD EPYC, Intel Xeon).", "r²SCAN bands of a film, in VASP, 2 runs (8 to 17 atoms): 1,287 to 7,879 s each on 16 vCPUs (Intel Xeon).", "r²SCAN single point of a bulk crystal, in VASP (1 atoms): 71 s on 16 vCPUs (Intel Xeon).", "PBEsol bands of a film, in VASP, 2 runs (8 to 17 atoms): 457 to 4,737 s each on 16 vCPUs (AMD EPYC).", "PBEsol single point of a film, in VASP, 4 runs (8 to 17 atoms): 298 to 2,102 s each on 16 vCPUs (AMD EPYC, Intel Xeon).", "PBEsol single point of a bulk crystal, in VASP (1 atoms): 22 s on 16 vCPUs (AMD EPYC).", "RPBE bands of a film, in VASP, 2 runs (8 to 17 atoms): 663 to 5,871 s each on 16 vCPUs (AMD EPYC).", "RPBE single point of a film, in VASP, 4 runs (8 to 17 atoms): 261 to 2,336 s each on 16 vCPUs (AMD EPYC, Intel Xeon).", "RPBE single point of a bulk crystal, in VASP (1 atoms): 17 s on 16 vCPUs (AMD EPYC).", "r²SCAN relaxation of a molecule, in VASP, 2 runs (2 atoms): 26 to 31 s each on 16 vCPUs (AMD EPYC).", "r²SCAN single point of a molecule, in VASP (2 atoms): 12 s on 16 vCPUs (AMD EPYC).", "PBEsol relaxation of a molecule, in VASP, 2 runs (2 atoms): 6 to 11 s each on 16 vCPUs (AMD EPYC, Intel Xeon).", "PBEsol single point of a molecule, in VASP (2 atoms): 7 s on 16 vCPUs (AMD EPYC).", "RPBE relaxation of a molecule, in VASP, 2 runs (2 atoms): 6 to 25 s each on 16 vCPUs (AMD EPYC).", "RPBE single point of a molecule, in VASP (2 atoms): 8 s on 16 vCPUs (AMD EPYC)."]}